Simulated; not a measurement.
{"formula": "BaAl2O4", "space_group": "P6_3", "property": "point defect", "of": {"defect": "Cl on O's site", "site": ["O", "6c", 0.1818, 0.6846, 0.7439]}, "method": {"name": "r²SCAN supercell at one k-point, searched from several starting structures in PBEsol, relaxed in VASP, given its energies by single points in our DFT code, corrected for its size, and set against HSE06's band edges", "program": "VASP 6.6.1 for the supercells' structures, with our DFT code for their energies, our DFT code for the band edges and the permittivity, and pydefect 0.10.1 for the correction", "known_error": "Twenty donors' levels were 0.15 eV from measured ones on average, but the seven deeper than 0.1 eV were 0.4 off and the worst 1.4; formation energies were 0.5 eV off for Schottky and Frenkel pairs, nearly all in halides, and a like calculation of neutral oxygen vacancies was 0.8 eV off. All those tests but the oxygen vacancies' had VASP's energies for the supercells, and not our DFT code's. The cells weren't relaxed again in our DFT code, which would usually change the energies only slightly."}, "notes": ["The remaining notes are on the crystal's structure and ground state.", "The gap in r²SCAN is typically 20 to 30% too narrow, by our tests."], "values": {"host_band_gap_eV": 5.8, "stable_charges": [1, -1], "transition_levels": [{"charges": "+1/-1", "above_valence_band_eV": 4.64, "below_conduction_band_eV": 1.17}], "formation_energy_with_fermi_level_at_valence_band_top_eV": {"+1": -2.05, "0": 3.24, "-1": 7.22}, "formation_energy_with_fermi_level_in_mid_gap_eV": 0.85, "growth_for_these_energies": {"favours_the_defect": "most", "chemical_potentials_from_elements_at_0_K_eV": {"Cl": -3.88, "O": -5.51}, "in_equilibrium_with": ["solid Ba₂Al₆O₁₁ (structure by analogy)", "solid BaAl₄ from the Materials Project", "solid BaCl₂ from the Materials Project"]}}, "structure": {"cell": {"a": 10.458, "c": 8.789}, "sites": [["Ba", "2a", 0, 0, 0], ["Ba", "6c", 0.0077, 0.5009, 0.0121], ["Al", "2b", "1/3", "2/3", 0.2018], ["Al", "2b", "1/3", "2/3", 0.8009], ["Al", "6c", 0.1539, 0.3281, 0.7048], ["Al", "6c", 0.1552, 0.3311, 0.3181], ["O", "2b", "1/3", "2/3", 1.0013], ["O", "6c", -0.0031, 0.8197, 0.7342], ["O", "6c", -0.0004, 0.3136, 0.8006], ["O", "6c", 0.1112, 0.3212, 0.5114], ["O", "6c", 0.1818, 0.6846, 0.7439], ["O", "6c", 0.1792, 0.5009, 0.2565]], "relaxed_in": "r²SCAN", "starting_structure": "a measured one from the Crystallography Open Database"}, "ground_state": {"method": "r²SCAN", "program": "our DFT code", "energy_above_hull_meV_per_atom": 0, "magnetic_order": "none"}, "notes_on_the_results": {"notes": ["Charges from +1 to −1 were calculated, in a supercell of 112 atoms whose images lie 10.5 Å apart. There, at one mean-value k-point, away from Γ, VASP relaxed eleven defect structures with PBEsol, and then, with r²SCAN, the best at each charge that the defect held. A relaxation stops, often at its first step in the second functional, once it is predicted to gain under 4 meV more in the first or 8 meV in the second, and that gain is counted. One that runs out of steps may have up to 50 meV left. The size correction (after Kumagai and Oba) uses a static permittivity of 10.6 to 10.8 by axis. Of three sites it is on the one that is lowest at a charge of +1, by 0.21 and 0.60 eV in PBEsol. Its other charges were started only there, and on another site its levels may differ. Of the six sites that O has, only three were calculated.", "Aligned by the mean electrostatic potential, HSE06's valence-band top lies 0.81 eV below r²SCAN's, and its conduction-band bottom 0.26 eV above r²SCAN's, whose gap is 4.74 eV with the supercell's settings. Unless it is said below, a deep level stays put while those edges move, so its depth changes by that edge's shift.", "The formation energies and levels are from single points in our DFT code with r²SCAN, at the same k-point, on the structures that VASP relaxed: the perfect cell's and the defect's at charges of +1, 0 and −1, and also as the trapped electron distorts it. The elements' energies are our DFT code's too, as the chemical potentials are. The structures, the spins and the orbitals that decide which states count are VASP's. So are r²SCAN's own gap and band edges above.", "The level (+1/−1) takes more than one electron at once (negative U), and there the charge 0 lies 0.66 eV higher.", "At a charge of +1, it has 2 Al at 2.27 Å and 2 Ba at 3.14 Å, where O had 2 Al at 1.76 Å and 2 Ba at 2.83 to 3.01 Å. At a charge of −1, it has 2 Al at 2.66 to 2.69 Å, 8 O at 2.92 to 3.14 Å and 3 Ba at 3.08 to 3.12 Å, where O had 2 Al at 1.76 Å, 1 Ba at 2.83 Å and 3 O at 2.86 to 2.92 Å (of which 1 Al is now 3.47 Å away), and lies 2.7 Å off the site.", "Cl₂ and O₂ are taken as no richer than at 1000 K and 1 bar, and all else is at 0 K. With the Fermi level less than 2.05 eV above the valence-band top its energy is below zero, so it would form until it had pushed the Fermi level back.", "At a charge of −1 it has moved so far that it is really an interstitial beside a vacancy. Only the nearest neighbours are listed, so longer bonds may be left out. HSE06 often makes so wide a gap too narrow, by a few tenths of an eV or, in the widest, by over 2 eV, so levels may lie further from one edge or both than is given, and one just inside the true gap may be missed. The edges' error also passes into the formation energies of charged states, and of those with a shallow or localised carrier."]}, "run_times": {"this_property": ["Our DFT code, r²SCAN single point (56 atoms, 3×3×3 k-mesh): 14 s on 16 vCPUs (AMD EPYC).", "Our DFT code, r²SCAN single point, 5 runs (112 atoms, 1 k-point): from 60 s (charged cell) to 1.7 min on 4 vCPUs (Intel Xeon), summing to 6.7 min.", "Our DFT code, HSE06 single point with band energies (56 atoms, 12 k-points, bands at 1 k-point): 3.6 min on 32 vCPUs (AMD EPYC).", "Our DFT code, r²SCAN single point with band energies (56 atoms, 36 k-points, bands at 4 k-points): 24 s on 16 vCPUs (AMD EPYC).", "Our DFT code, r²SCAN single point with band energies (56 atoms, 36 k-points, bands at 12 k-points): 1.9 min on 4 vCPUs (Intel Xeon).", "Our DFT code, r²SCAN DFPT Γ-point phonons, permittivity and Born charges with their ground state (56 atoms, 3×3×3 k-mesh, further k-points of its own for the field's response): 6.1 min on 16 vCPUs (AMD EPYC).", "pydefect, finite-size charge corrections, 16 runs: 2 to 11 s each on 4 vCPUs, summing to 55 s.", "Its runs, timed or not, include those on the perfect crystal, and any on an element, but not those behind its hull of competing phases."]}}